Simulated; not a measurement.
{"formula": "Ba2PdCuAl4", "space_group": "Amm2", "property": "plasma frequency and Fermi velocity", "method": {"name": "r²SCAN", "program": "The DFT code and BoltzTraP2 26.3.1", "known_error": "In our tests on 28 metals, its plasma frequencies missed the measured ones by 13% in the median and were mostly too high, most of all in the magnets Fe and FeSn, at 1.7 and 2.6 times the measured."}, "notes": ["BoltzTraP2 interpolated the bands from 1225 irreducible k-points. The sums over the Fermi surface are at 300 K, without spin–orbit coupling. The plasma frequency is Drude's, unscreened. All electrons are taken to have one mean free path λ, which isn't calculated. Correlations that make electrons heavier are left out."], "values": {"plasma_frequency_eV": 3.71, "rms_fermi_velocity_1e5_m_per_s": 5.12, "resistivity_times_mean_free_path_1e-16_ohm_m2": 19.5, "lowest_plasma_frequency_eV": 2.86, "highest_plasma_frequency_eV": 4.24, "resistivity_times_mean_free_path_along_best_axis_1e-16_ohm_m2": 15.8, "resistivity_times_mean_free_path_along_worst_axis_1e-16_ohm_m2": 27.4}, "structure": {"cell": {"a": 7.378, "b": 4.243, "c": 12.381}, "sites": [["Ba", "2a", 0, 0, 0], ["Ba", "2b", 0.5, 0, 0.0776], ["Pd", "2a", 0, 0, 0.2671], ["Cu", "2b", 0.5, 0, 0.8073], ["Al", "4c", 0.1886, 0, 0.7304], ["Al", "4c", 0.3185, 0, 0.349]], "relaxed_in": "r²SCAN", "starting_structure": "a calculated one from the Open Quantum Materials Database"}, "ground_state": {"method": "r²SCAN", "program": "dft", "energy_above_hull_meV_per_atom": 0, "magnetic_order": "none"}, "notes_on_the_results": {"notes": ["The plasma frequency is 4.24 eV along b, 3.89 along a and 2.86 along c, with a root mean square of 3.71. On their own k-mesh, these sums have 0.49 states per eV and atom at the Fermi level.", "The resistivity times λ is 15.8 × 10⁻¹⁶ Ω m² along b, 18.4 along a and 27.4 along c, with a harmonic mean of 19.5."]}, "run_times": {"this_property": ["r²SCAN single point with band energies (8 atoms, 240 k-points, bands at 83 k-points): 30 s on 4 vCPUs (AMD EPYC).", "r²SCAN single point with band energies, 6 runs (8 atoms, 240 k-points): from 18 s (bands at 192 k-points) to 48 s (bands at 1,225 k-points) on 16 vCPUs (AMD EPYC), summing to 2.4 min.", "BoltzTraP2, band interpolation and Boltzmann transport, 4 runs (8 atoms, 5 bands): from 5 s (83 irreducible k-points) to 14 s (1,225 irreducible k-points) on 4 vCPUs (AMD EPYC), summing to 30 s.", "Together these used 43 vCPU-minutes."]}}